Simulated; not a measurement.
{"formula": "Ca", "space_group": "Fm-3m", "property": "the elastic constants, and the bulk, shear and Young's moduli, in a hybrid", "method": {"name": "small strains in a hybrid, starting from the crystal as relaxed in r²SCAN0", "program": "dft", "run_in": "r²SCAN0", "as_run": ["The DFT code strained the relaxed crystal in r²SCAN0. Its stresses are corrected for a coarse k-mesh by runs of r²SCAN. r²SCAN has next to no gap there, so that correction is rough. With unscreened exchange a metal's shear constants may be further off."], "in_general": "The crystal is strained slightly along each independent direction, in the hybrid that relaxed it and its own magnetic order. Each cell's atoms are relaxed on a coarse k-mesh, and r²SCAN's change of stress on a fine one corrects for that, except in a magnetic or correlated insulator, or where a strain nearly closes r²SCAN's gap. The moduli are Hill's means at 0 K. The DFT code relaxes the crystal and each strained cell's atoms, and gives the stresses. Our own scripts combine them and fit the constants."}, "caution": "Some of these results are doubtful; see the notes after them.", "structure": {"cell": {"a": 5.62}, "sites": [["Ca", "4a", 0, 0, 0]], "relaxed_in": "r²SCAN0", "starting_structure": "a measured one from the Crystallography Open Database"}, "values": {"bulk_modulus_in_GPa": 17, "shear_modulus_in_GPa": 12, "Young's_modulus_in_GPa": 29}, "notes_on_the_results": {"notes": ["The DFT code strained the relaxed crystal in r²SCAN0. Its stresses are corrected for a coarse k-mesh by runs of r²SCAN. r²SCAN has next to no gap there, so that correction is rough. With unscreened exchange a metal's shear constants may be further off.", "Elastic constants in GPa (atoms relaxed under strains of about 2%): C₁₁ = 24.2, C₁₂ = 14.0, C₄₄ = 20.0.", "A polycrystal, by Hill's mean: bulk modulus 17.4 GPa, shear modulus 11.6 GPa, Young's modulus 28.6 GPa, Poisson's ratio 0.23. The crystal is so anisotropic that the mean is only a rough guide, since Reuss's and Voigt's bounds put the shear modulus between 9.2 and 14.0 GPa.", "With 1,331 k-points on the coarse mesh in place of 1,024, the bulk and shear moduli are 16.9 and 9.0 GPa, and single strains' stiffnesses move by up to 31%.", "Held at the hybrid's lattice and not its own, and with its atoms relaxed, r²SCAN gives a bulk modulus of 16.1 GPa and a shear modulus of 8.8 GPa."], "on_the_method": {"caveats": ["With 1,331 k-points on the coarse mesh in place of 1,024, the bulk and shear moduli are 16.9 and 9.0 GPa, and single strains' stiffnesses move by up to 31%."]}}, "run_times": {"this_calculation": ["r²SCAN relaxation in a fixed cell for the elastic constants (1 atom, 21×21×21 k-mesh, 1 step): 3 s on 4 vCPUs (AMD EPYC).", "r²SCAN relaxation in a fixed cell for the elastic constants, 2 runs (1 atom, 21×21×21 k-mesh, 1 step): 4 to 8 s each on 16 vCPUs (AMD EPYC).", "r²SCAN0 relaxation in a fixed cell for the elastic constants, 2 runs (1 atom, 1,024 k-points, 1 step): 55 to 58 s each on 16 vCPUs.", "r²SCAN single point for the elastic constants, 6 runs (1 atom): from 2 s (1,024 k-points) to 9 s (21×21×21 k-mesh) on 4 vCPUs, summing to 25 s.", "r²SCAN0 single point for the elastic constants, 2 runs (1 atom, 11×11×11 k-mesh): 28 to 59 s each on 16 vCPUs.", "Together these used 58 vCPU-minutes."]}}